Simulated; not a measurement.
{"formula": "V3Co3Ga2", "space_group": "Pn-3m", "property": "magnetocrystalline anisotropy and orbital moments", "method": {"name": "r²SCAN with spin–orbit coupling, by second variation with a local stand-in for r²SCAN's exchange–correlation kernel in the spins' response", "program": "dft", "known_error": "We haven't tested its orbital moments against measurements."}, "notes": ["Orbital moments are means over a site's atoms, within atomic spheres, in second variation, and positive where parallel to the atom's spin.", "The finest k-mesh has 256 points, with 112 empty bands and a smearing of 0.1 eV.", "An element's sites are numbered as they come in the structure.", "The remaining notes are on the crystal's structure and ground state.", "r²SCAN puts the magnetic metals Cr, Fe and Co too low in energy beside many of their compounds, so one that has been made can seem unstable, most of all where that element is among its competing phases.", "r²SCAN can give a metal moments that are too large, or that the real one lacks, and can choose the wrong order."], "structure": {"origin_choice": 2, "cell": {"a": 5.777}, "sites": [["V", "2a", 0.25, 0.25, 0.25], ["V", "4b", 0, 0, 0], ["Co", "6d", 0.25, 0.75, 0.75], ["Ga", "4c", 0.5, 0.5, 0.5]], "relaxed_in": "r²SCAN", "starting_structure": "a calculated one, made by putting other elements into a structure from the Materials Project or the Crystallography Open Database and relaxing it with the learned potential PET-OMat"}, "values": {"anisotropy_constant_MJ_per_m3": null, "spin_magnetisation_T": 0.32, "orbital_moments_μB": {"spins along a": {"V2": -0.008, "Co": 0.029}}}, "ground_state": {"method": "r²SCAN", "program": "dft", "energy_above_hull_meV_per_atom": 51, "magnetic_order": "ferrimagnetic"}, "notes_on_the_results": {"notes": ["Spin–orbit coupling is added to the collinear state by second variation. In r²SCAN the spin moments within atomic spheres are V1 0.35, V2 −0.26, Co 1.05 μB.", "The crystal and its order are cubic, so to second order in the coupling no direction is favoured. The fourth-order constant that is left isn't calculated. In a metal it is usually some hundredths of a MJ/m³, but can be much more where an atom has a large orbital moment."]}, "run_times": {"this_property": ["r²SCAN single point with force-theorem magnetic anisotropy (16 atoms, 256 k-points, spin-polarised): 45 s on 16 vCPUs (AMD EPYC)."]}}